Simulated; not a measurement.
{"formula": "TiFeRh2", "space_group": "P4/mmm", "property": "magnetic ground state among collinear orders", "method": {"name": "r²SCAN", "program": "dft", "known_error": "On metals of V to Ni other than oxides and halides in our tests, it told rightly whether a magnet has a net moment or is an antiferromagnet in 82 of 96, made strong magnets' net moments 14% too large on average, and gave moments to 13 of 22 that have no magnetic order. Its competing phases and elements may have used any of our builds. Put on one zero, their energies agreed within 0.13 meV per atom in nine of ten, but about one magnetic run in fifty ended in another state."}, "notes": ["The moments are spins alone, and a site's is that within a sphere whose radius is about 0.4 of its atom's shortest bond.", "r²SCAN puts the magnetic metals Cr, Fe and Co too low in energy beside many of their compounds, so one that has been made can seem unstable, most of all where that element is among its competing phases.", "Plain r²SCAN's moments in the antiferromagnetic metals that we tested were about right where the measured ones are large, but 1 to 2 μB too high where those are about 2 μB or less. Plain r²SCAN also gives moments, small or large, to many metals that have no magnetic order."], "caution": "Some of these results are doubtful; see the notes after them.", "structure": {"cell": {"a": 4.025, "c": 3.4}, "sites": [["Ti", "1a", 0, 0, 0], ["Fe", "1c", 0.5, 0.5, 0], ["Rh", "2e", 0, 0.5, 0.5]], "relaxed_in": "r²SCAN", "starting_structure": "a calculated one from the Alexandria database"}, "values": {"magnetic_order": "antiferromagnetic", "kind_of_order_is_decided_in_this_method": true, "net_moment_μB_per_formula_unit": 0.0, "site_moments_μB": {"Fe": [3.21, -3.21]}, "list_of_orders": [{"order": "the ground state's order (spins opposed in none of the Fe–Fe pairs at 3.39 Å and all at 4.05 Å)", "energy_meV_per_magnetic_atom": -2.9}, {"order": "parallel spins", "energy_meV_per_magnetic_atom": 0}, {"order": "spins opposed in none of the Fe–Fe pairs at 3.39 Å and 3/4 at 4.05 Å", "energy_meV_per_magnetic_atom": 37}, {"order": "spins opposed in half of the Fe–Fe pairs at 3.39 Å and none at 4.05 Å", "energy_meV_per_magnetic_atom": 75}, {"order": "spins opposed in all of the Fe–Fe pairs at 3.39 Å and none at 4.05 Å", "energy_meV_per_magnetic_atom": 81}]}, "ground_state": {"method": "r²SCAN", "program": "dft", "energy_above_hull_meV_per_atom": 46}, "notes_on_the_results": {"notes": ["By their coarse meshes of k-points, the list's energies can be several meV off.", "Spins are parallel out to 3.40 Å, and opposed in all of the Fe–Fe pairs at 4.03 Å and in all at 5.27 Å. The spins form alternating (110) layers, 2.8 Å apart.", "This is the lowest state found from 12 collinear starts. The list's distances and energies, per Fe, are from rougher runs with fewer k-points, on the structure relaxed from parallel spins. With the two compared states relaxed and with the full k-points, this state lies 8.0 meV per Fe below parallel spins. The list leaves out further states, from +78 up."]}}